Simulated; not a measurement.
{"formula": "CsK2ScF6", "space_group": "P2_1/c", "property": "effective masses", "method": {"name": "r²SCAN without spin–orbit coupling or phonons, as the bare bands' conductivity masses, averaged over each edge's carriers at 300 K", "program": "The DFT code and BoltzTraP2 26.3.1", "known_error": "We have no test on bands as narrow as its holes', whose masses depend strongly on the functional, and whose real carriers often hop as small polarons, while in our tests the electrons' masses of 12 semiconductors were 8% off HSE06's."}, "notes": ["A carrier's mass is the harmonic mean over directions.", "The distance to the next band is the least at one k-point, among the states within 0.1 eV of the edge.", "Values are capped at 50 mₑ. A heavier mass is only rough, and the interpolation's noise can make it far too light.", "Coordinates of k are in the reciprocal axes of the conventional cell.", "The remaining notes are on the crystal's structure and ground state.", "The gap of a halide in r²SCAN is typically 25 to 35% too narrow, by our tests."], "structure": {"cell": {"a": 6.273, "b": 6.842, "c": 10.791, "beta": 124.12}, "sites": [["Cs", "2a", 0, 0, 0], ["K", "4e", 0.218, 0.0284, 0.7257], ["Sc", "2d", 0.5, 0, 0.5], ["F", "4e", 0.2057, 0.1463, 0.4818], ["F", "4e", 0.2432, 0.7175, 0.8779], ["F", "4e", 0.4322, 0.1262, 0.3109]], "relaxed_in": "r²SCAN", "starting_structure": "a calculated one from the Alexandria database"}, "values": {"electron_mass_mₑ": 0.61, "electron_masses_by_direction_mₑ": {"at 3° from a": 0.53, "at 3° from the normal to the ab plane": 0.63, "along b": 0.72}, "electron_density_of_states_mass_mₑ": 0.61, "effective_density_of_conduction_states_at_300_K_per_cm3": 1.2e+19, "conduction_bottom_at": "Γ", "distance_to_the_next_conduction_band_eV": 0.66, "hole_mass_mₑ": 22, "hole_masses_by_direction_mₑ": {"at 2° from the normal to the ab plane": 10, "along b": 40, "at 2° from a": "over 50"}, "hole_density_of_states_mass_mₑ": 20, "effective_density_of_valence_states_at_300_K_per_cm3": 2.3e+21, "valence_top_at": "zone-boundary point k = (0.5, 0, 0)", "distance_to_the_next_valence_band_eV": 0.0}, "ground_state": {"method": "r²SCAN", "program": "dft", "energy_above_hull_meV_per_atom": 40, "magnetic_order": "none"}, "notes_on_the_results": {"notes": ["Holes, whose edge lies at the zone-boundary point k = (0.5, 0, 0): 10.5 mₑ at 2° from the normal to the ab plane, 39.6 along b and 53 at 2° from a, with a harmonic mean of 21.6. Their density-of-states mass, with all bands and valleys, is 20.2 mₑ. At the edge's own wavevector, the next band lies 0.03 eV lower. Among the states within 0.1 eV of the edge, that vertical distance falls to zero."]}, "run_times": {"this_property": ["r²SCAN single point with band energies, 5 runs (20 atoms, 24 k-points): from 10 s (bands at 45 k-points) to 28 s (bands at 320 k-points) on 16 vCPUs (Intel Xeon), summing to 1.7 min.", "BoltzTraP2, band interpolation and Boltzmann transport (20 atoms, 17 bands, 389 irreducible k-points): 9 s on 4 vCPUs (AMD EPYC).", "Together these used 28 vCPU-minutes."]}}